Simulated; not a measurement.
{"formula": "NiRuIr", "space_group": "Ama2", "property": "Mössbauer parameters", "of": {"nucleus": "193Ir"}, "method": {"name": "r²SCAN", "program": "dft", "known_error": "These runs use's own PAW data, which differ from the ground state's."}, "notes": ["Spin–orbit coupling is left out, which can move the gradients at and beside Ir. In our tests it moved some heavy elements' by next to nothing, and Bi's in Bi₂Se₃ by over half."], "structure": {"cell": {"a": 4.287, "b": 4.529, "c": 7.9}, "sites": [["Ni", "4b", 0.25, 0.1708, 0], ["Ru", "4b", 0.25, 0.1748, 0.3386], ["Ir", "4b", 0.25, 0.1763, 0.6636]], "relaxed_in": "r²SCAN", "starting_structure": "a calculated one from the Alexandria database"}, "values": {"sites": {"Ir": {"isomer_shift_mm_per_s": 0.88, "quadrupole_splitting_mm_per_s": -0.77, "Vzz_1e21_V_per_m2": -4.88, "asymmetry": 0.35, "Vzz_axis": "along a"}}}, "ground_state": {"method": "r²SCAN", "program": "dft", "energy_above_hull_meV_per_atom": 66, "magnetic_order": "none"}, "notes_on_the_results": {"notes": ["The parameters are for atoms at rest. Velocities are for the γ ray of 73 keV. The splitting has the sign of eQVzz, for the ground level's tabulated quadrupole moment Q of +751 mb (Stone, IAEA, INDC(NDS)-0833, 2021).", "By Löwdin's projections in the DFT code, Ir's d orbitals hold 7.86 electrons, and dxy + dx²−y² − (dxz + dyz)/2 − dz² is −0.02, with z along the axis of Vzz. These counts move charge from anions to cations, so they compare only between sites with like neighbours, and to about 0.03 electron. A positive imbalance makes Vzz more positive, but uneven p orbitals, which aren't counted, often outweigh it.", "The isomer shift is against Ir metal, from the density at the nucleus by a straight line that is fitted to the measured shifts of 7 sites. So few sites make the known error itself unsure, and five of them are complex ions, which we calculated in salts of our own choice."]}, "run_times": {"this_property": ["r²SCAN single point with electric field gradients (6 atoms, 5,184 k-points): 3.2 min on 4 vCPUs (Intel Xeon).", "r²SCAN single point with electric field gradients on a coarser k-mesh as a check (6 atoms, 2,376 k-points): 32 s on 4 vCPUs (Intel Xeon).", "r²SCAN single point (6 atoms, 1,152 k-points): 86 s on 4 vCPUs (Intel Xeon).", "Together these used 21 vCPU-minutes."]}}